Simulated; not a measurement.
{"formula": "Mg3AuAl3Si2", "space_group": "P-62m", "property": "plasma frequency and Fermi velocity", "method": {"name": "r²SCAN", "program": "The DFT code and BoltzTraP2 26.3.1", "known_error": "In our tests on 28 metals, its plasma frequencies missed the measured ones by 13% in the median and were mostly too high, most of all in the magnets Fe and FeSn, at 1.7 and 2.6 times the measured."}, "notes": ["BoltzTraP2 interpolated the bands from 288 irreducible k-points. The sums over the Fermi surface are at 300 K, without spin–orbit coupling. The plasma frequency is Drude's, unscreened. All electrons are taken to have one mean free path λ, which isn't calculated. Correlations that make electrons heavier are left out."], "structure": {"cell": {"a": 6.676, "c": 4.085}, "sites": [["Mg", "3f", 0.411, 0, 0], ["Au", "1a", 0, 0, 0], ["Al", "3g", 0.7484, 0, 0.5], ["Si", "2d", "1/3", "2/3", 0.5]], "relaxed_in": "r²SCAN", "starting_structure": "a calculated one from the Alexandria database"}, "values": {"plasma_frequency_eV": 3.64, "rms_fermi_velocity_1e5_m_per_s": 6.54, "resistivity_times_mean_free_path_1e-16_ohm_m2": 25.6, "lowest_plasma_frequency_eV": 3.51, "highest_plasma_frequency_eV": 3.87, "resistivity_times_mean_free_path_along_best_axis_1e-16_ohm_m2": 23.9, "resistivity_times_mean_free_path_along_worst_axis_1e-16_ohm_m2": 26.6}, "ground_state": {"method": "r²SCAN", "program": "dft", "energy_above_hull_meV_per_atom": 7, "magnetic_order": "none"}, "notes_on_the_results": {"notes": ["The plasma frequency is 3.51 eV in the ab plane and 3.87 along c, with a root mean square of 3.64. On their own k-mesh, these sums have 0.21 states per eV and atom at the Fermi level.", "The resistivity times λ is 26.6 × 10⁻¹⁶ Ω m² in the ab plane and 23.9 along c, with a harmonic mean of 25.6."]}, "run_times": {"this_property": ["r²SCAN single point with band energies, 2 runs (9 atoms, 360 k-points): 12 s (bands at 56 k-points) and 17 s (bands at 126 k-points) on 4 vCPUs (AMD EPYC).", "r²SCAN single point with band energies, 3 runs (9 atoms, 360 k-points): from 10 s (bands at 288 k-points) to 13 s (bands at 320 k-points) on 16 vCPUs (AMD EPYC), summing to 35 s.", "BoltzTraP2, band interpolation and Boltzmann transport, 3 runs (9 atoms, 6 bands): from 8 s (126 irreducible k-points) to 9 s (56 irreducible k-points) on 4 vCPUs (Intel Xeon), summing to 25 s.", "Together these used 13 vCPU-minutes."]}}